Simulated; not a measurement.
{"series": "Guests put into the same voids of amorphous Ta₄N₅, in which only the guest changes", "guest": "Au", "host": "amorphous Ta₄N₅", "what": "One extra Au atom, put in turn into each cell's roomiest void and the roomiest that lies 4.5 Å or more from that, and the lowest way that was found out of the place in which it comes to rest. That can be the site of a host atom, which it has pushed away. These are single hops, often uphill or with neighbours moving too, and not a path across the film.", "method": "Plane-wave PAW DFT in our DFT code, in neutral cells at the host's own lattice, with a Gaussian smearing of 0.1 eV and no vibrational terms. r²SCAN relaxed the atoms to about 0.025 eV/Å, and ran climbing-image elastic bands to 0.06, at the one k-point (¼, ¼, ¼) and without the program's default test that a top has only one unstable direction. Its energies are single points with a search for lower electronic states, on a shifted 2×2×2 mesh, with a smooth cutoff centred on 510 eV, and are extrapolated to no smearing. PBEsol and RPBE have the same structures, scaled to the host's volume in that functional, with no relaxation or search of their own, so a very low barrier can come out negative. They start from r²SCAN's state, or for a foreign guest from V to Ni afresh, with a moment on it.", "search": "The learned potential PET-MAD-S 1.6 let the guest fall, up to six times, to any lower state that it found within 2 Å or behind a barrier under 0.3 eV. It then pulled it in up to 16 directions until it rested in a well 2 Å or more away, and relaxed up to six of those paths. r²SCAN ran up to four of the lowest. From r²SCAN's start, another learned potential then made bands to up to 32 points around the guest, and r²SCAN ran up to three of the lowest. Where r²SCAN met a lower start, both searches proposed again from there, for up to six rounds in all. r²SCAN's lowest band from the last start that moves the guest 1.8 Å or more is given, with any that ends in a well preferred. In 1 of the voids a like guest's result pointed to a much lower path or site, so its path, or its whole structure with this guest in its place, was tried too, with more rounds from any lower start. ", "definitions": "The solution energy is the cell's with the guest, less the host's and that of an atom of the guest's element. Where the host relaxed to a lower state once the guest was taken out, that state is the reference (host_settled_by_eV). The barrier is the path's top over its start, and the top over the element is the sum of those two. Any settling of the glass along the path counts in its top and end. Where the guest's resting place includes the chief moves of a still lower state, which the same cell reached once a guest was taken out in another run, that one is the reference (host_settled_in_another_run_by_eV). An element's reference is its crystal, relaxed in each functional: face-centred cubic Au. A rate is (kT/h) exp(−barrier/kT), with that prefactor assumed, for a guest that is already at the start. It ignores the hop back, and so is no rate of diffusion. Neighbours lie within 0.45 Å of the sum of the two covalent radii. Charges and volumes are Bader's, and are null where the program warned of unstable basins at or beside the guest, and for Be, whose charges proved erratic. Moments are Hirshfeld's, and in a host that is otherwise no magnet a small one on the cell alone may be an artefact. atoms_near lists those within 3.6 Å of the guest, by their x, y and z from it in Å. band is at the one k-point, and gives each image's distance of the guest from its start in Å, and its energy in eV. Of the other bands, an unfinished one was usually stopped as too high, so its top is no saddle, and one to no well ends under 0.05 eV below its top. band's_warnings are the program's own codes. estimated_change_at_a_relaxed_volume_eV comes from the pressures and the bulk modulus, and isn't included in any value.", "lab_check": "This missed its check. It rests on three loose measurements of Cu's activation energy, with a mark of 25% on average. The last probably includes the energy of solution, and our mean top over the element is 58% under it. We found no value that we could use for amorphous Ta–N, Ta–Si–N, Ti–Si–N, W–N or a carbide. In 32 scored cases in metallic glasses the same barrier was on average 53% off, and too low in all. So these single hops' barriers and rates shouldn't be taken for those of long-range diffusion. No solution energy was checked.", "known_errors": "Sites differ, so in nitrides and carbides a case's mean solution energy has a standard error of about 0.24 eV (34% of its typical size), and its mean barrier one of 0.23 eV (18%). In other hosts those are 0.16 eV (26%) and 0.18 eV (16%). A missed path leaves a barrier too high, and a missed site leaves a solution energy too high and usually its barrier too low. A settling of the glass that no run exposed counts as binding, and leaves a solution energy too low. The later rounds of the search lowered the first round's top by over 0.1 eV in 161 of 791 voids. In 5% of hops the motion across the top is chiefly the host's, so the barrier of the guest's own step may differ. In 15 cases, a search twice as hard from another seed moved 90 solution energies by a mean of 0.24 eV (31% of their mean size): 22 down and 14 up by over 0.1 eV, and at worst by 2.0. It moved 88 barriers by a mean of 0.29 eV (22% of their mean size): 22 down and 24 up by over 0.1 eV, and at worst by 2.5. It moved those 15 cases' mean barriers by a mean of 0.16 eV (12% of their mean size). Going from the one k-point to the mesh moved 1309 barriers of voids and vacancies by a mean of 0.05 eV (5% of their mean size), and a 3×3×3 mesh then moved 16 voids' barriers by a mean of 0.02 eV (1% of their mean size). VASP's r²SCAN, on the same structures, differed from 23 barriers by a mean of 0.005 eV (0.5% of their mean size). The test of a top's order left 13 voids' barriers unchanged, 12 of them in metallic glasses. Three more, in trial cells of nitrides, gave no comparison, as the repeat found a lower start. No larger cell was tried.", "the_host": {"cells": "3 periodic cells with no surface, chosen from four or five for a low energy and no strong Bragg peak, though so small a cell can be partly ordered or demixed. Learned potentials quenched them from the melt (NEP89, under 1 GPa, at about 600 K/ps), with springs to keep hot anions from pairing. The learned PET-MAD-S 1.6 annealed each briefly and kept whichever of 330 or more local disturbances, swaps of unlike atoms among them, lowered it, and r²SCAN relaxed it to about zero stress. Such a glass can still settle further, and a deposited film can be more porous, less pure or crystalline.", "atoms_in_a_cell": {"N": 65, "Ta": 52}, "in_r²SCAN_without_spin": {"density_g_cm3": 12.26, "one_cell's_rough_bulk_modulus_GPa": 240, "states_at_the_Fermi_level_per_eV_and_atom": 0.22, "mean_Bader_charges_e": {"N": -1.66, "Ta": 2.08}}}, "over_the_voids": {"solution_energy_eV": {"count": 6, "mean": {"r²SCAN": 1.06, "PBEsol": 0.84, "RPBE": 1.17}, "r²SCAN's_range": [0.46, 1.85], "r²SCAN's_standard_error": 0.24, "methods'_agreement_beyond_0.05_eV": {"on_each_member's_sign": {"agree": 6, "disagree": 0}, "on_each_pair's_order": {"agree": 14, "disagree": 1}}}, "barrier_eV": {"count": 6, "mean": {"PBEsol": 1.91, "RPBE": 1.93}, "r²SCAN's_range": [3.26], "r²SCAN's_standard_error": 0.37, "methods'_agreement_beyond_0.05_eV": {"on_each_member's_sign": {"agree": 6, "disagree": 0}, "on_each_pair's_order": {"agree": 13, "disagree": 1, "too_close_to_tell": 1}}}, "top_over_the_element_eV": {"count": 6, "mean": {"r²SCAN": 3.18, "PBEsol": 2.75, "RPBE": 3.1}, "r²SCAN's_range": [2.28], "r²SCAN's_standard_error": 0.35, "methods'_agreement_beyond_0.05_eV": {"on_each_member's_sign": {"agree": 6, "disagree": 0}, "on_each_pair's_order": {"agree": 14, "disagree": 1}}}}, "voids": [{"cell": 1, "solution_energy_eV": {"r²SCAN": 1.01, "PBEsol": 0.61, "RPBE": 1.22}, "barrier_eV": {"r²SCAN": 1.27, "PBEsol": 1.03, "RPBE": 1.08}, "top_over_the_element_eV": {"r²SCAN": 2.28, "PBEsol": 1.64, "RPBE": 2.3}, "end_over_start_eV": {"r²SCAN": 1.07, "PBEsol": 0.82, "RPBE": 0.88}, "log10_of_the_hop's_rate_per_s": {"100 °C": {"r²SCAN": -4.2, "PBEsol": -1.0, "RPBE": -1.7, "spread": 3.2}, "400 °C": {"r²SCAN": 3.7, "PBEsol": 5.4, "RPBE": 5.1, "spread": 1.7}}, "in_r²SCAN": {"start's_distance_from_the_void_Å": 2.9, "at_the_start": {"neighbours": {"Ta": {"count": 7, "shortest_Å": 2.73, "mean_Å": 3.03}}, "charge_e": -0.62, "volume_Å³": 23.7, "moment_μB": 0.0, "atoms_near": "N -0.29 0.64 2.57; Ta 0.13 -0.80 -2.60; Ta 2.05 1.83 -0.65; N -1.10 -2.35 -1.34; N -1.60 0.54 -2.45; N -0.29 -2.63 1.38; Ta -2.84 0.49 -0.83; Ta 0.31 -1.21 2.73; Ta 1.56 1.44 2.19; N 0.95 2.85 0.77; N 1.39 1.03 -2.60; Ta 0.68 -3.06 -0.33; N 2.08 -0.63 2.29; N -2.97 -0.91 0.74; N -2.58 1.93 0.71; N 3.30 0.03 -0.52; Ta -1.03 2.53 2.09; N 1.49 -2.39 -2.08; Ta -2.19 -2.79 0.47"}, "host_atoms_displaced_over_1_Å_at_the_start": {"N": 6, "Ta": 2}, "rise_in_the_cell's_pressure_on_insertion_GPa": 0.24, "estimated_change_at_a_relaxed_volume_eV": {"solution_energy": 0.0, "barrier": 0.0}, "at_the_top": {"neighbours": {"N": {"count": 1, "shortest_Å": 2.41, "mean_Å": 2.41}, "Ta": {"count": 6, "shortest_Å": 2.63, "mean_Å": 2.94}}, "charge_e": -0.71, "volume_Å³": 24.4, "moment_μB": 0.0}, "moving_most_across_the_top": "the guest", "at_the_end": {"neighbours": {"N": {"count": 1, "shortest_Å": 2.31, "mean_Å": 2.31}, "Ta": {"count": 8, "shortest_Å": 2.71, "mean_Å": 2.96}}, "charge_e": -0.79, "volume_Å³": 23.0, "moment_μB": 0.0}, "jump_Å": 2.16, "neighbours_left_behind": 3, "other_atoms_that_moved_over_1_Å": [], "band": [[0.0, 0.0], [0.0, 0.11], [0.2, 0.33], [0.8, 0.99], [1.3, 1.32], [1.8, 1.22], [2.2, 1.15]], "other_bands'_tops_eV": ["1.32", "2.46 (to no well)", "3.75 (unfinished)"], "proposed_paths_that_gave_no_band": 1, "moved_with_spin": false, "rise_in_the_cell's_pressure_from_start_to_top_GPa": 0.26}}, {"cell": 1, "solution_energy_eV": {"PBEsol": 1.58, "RPBE": 1.75}, "barrier_eV": {"PBEsol": 0.99, "RPBE": 0.84}, "top_over_the_element_eV": {"PBEsol": 2.57, "RPBE": 2.59}, "end_over_start_eV": {"PBEsol": 0.57, "RPBE": 0.41}, "log10_of_the_hop's_rate_per_s": {"100 °C": {"r²SCAN": 2.1, "PBEsol": -0.5, "RPBE": 1.5, "spread": 2.6}, "400 °C": {"r²SCAN": 7.2, "PBEsol": 5.7, "RPBE": 6.9, "spread": 1.5}}, "in_r²SCAN": {"start's_distance_from_the_void_Å": 1.1, "at_the_start": {"neighbours": {"N": {"count": 1, "shortest_Å": 2.22, "mean_Å": 2.22}, "Ta": {"count": 6, "shortest_Å": 2.6, "mean_Å": 2.92}}, "charge_e": -0.55, "volume_Å³": 21.4, "moment_μB": 0.0}, "host_atoms_displaced_over_1_Å_at_the_start": {"N": 1}, "rise_in_the_cell's_pressure_on_insertion_GPa": 2.74, "estimated_change_at_a_relaxed_volume_eV": {"solution_energy": -0.13, "barrier": -0.03}, "at_the_top": {"neighbours": {"N": {"count": 1, "shortest_Å": 2.42, "mean_Å": 2.42}, "Ta": {"count": 6, "shortest_Å": 2.6, "mean_Å": 2.92}}, "charge_e": -0.43, "volume_Å³": 21.2, "moment_μB": 0.0, "atoms_near": "N 0.05 -2.40 -0.32; Ta -1.95 1.64 -0.51; N 0.19 2.40 -1.07; N 2.43 -1.19 0.22; N 1.49 1.59 1.69; Ta -1.81 -1.97 -0.92; N -1.53 1.84 1.53; Ta 0.17 -2.36 1.70; Ta 2.79 0.81 0.40; N -2.85 -0.16 -0.90; Ta 0.09 1.27 -2.80; N 0.78 -0.56 -2.97; Ta 2.06 -1.58 -1.82; N 0.54 -0.99 3.02; N 2.65 1.02 -1.61"}, "moving_most_across_the_top": "Ta, 3.2 Å from the guest", "at_the_end": {"neighbours": {"N": {"count": 2, "shortest_Å": 2.23, "mean_Å": 2.34}, "Ta": {"count": 6, "shortest_Å": 2.68, "mean_Å": 2.91}}, "charge_e": -0.39, "volume_Å³": 21.2, "moment_μB": 0.0}, "jump_Å": 1.86, "neighbours_left_behind": 4, "other_atoms_that_moved_over_1_Å": ["N 1.3"], "band": [[0.0, 0.0], [0.5, 0.19], [1.1, 0.23], [1.4, 0.19], [1.4, 0.32], [1.5, 0.7], [1.6, 0.53], [1.6, 0.56], [1.7, 0.58], [1.8, 0.61], [1.9, 0.48]], "other_bands'_tops_eV": ["2.35", "2.46", "3.05 (unfinished)", "3.36 (unfinished)", "6.91 (unfinished)"], "proposed_paths_that_gave_no_band": 1, "moved_with_spin": false, "rise_in_the_cell's_pressure_from_start_to_top_GPa": 0.3}}, {"cell": 2, "solution_energy_eV": {"r²SCAN": 0.55, "PBEsol": 0.21, "RPBE": 0.68}, "barrier_eV": {"r²SCAN": 2.27, "PBEsol": 2.18, "RPBE": 2.17}, "top_over_the_element_eV": {"r²SCAN": 2.82, "PBEsol": 2.38, "RPBE": 2.85}, "end_over_start_eV": {"r²SCAN": 1.77, "PBEsol": 1.62, "RPBE": 1.72}, "log10_of_the_hop's_rate_per_s": {"100 °C": {"r²SCAN": -17.7, "PBEsol": -16.5, "RPBE": -16.4, "spread": 1.3}, "400 °C": {"r²SCAN": -3.8, "PBEsol": -3.2, "RPBE": -3.1, "spread": 0.7}}, "host_settled_in_another_run_by_eV": {"r²SCAN": 0.79}, "in_r²SCAN": {"start's_distance_from_the_void_Å": 0.7, "at_the_start": {"neighbours": {"Ta": {"count": 7, "shortest_Å": 2.7, "mean_Å": 2.89}}, "charge_e": -0.81, "volume_Å³": 21.6, "moment_μB": 0.0}, "host_atoms_displaced_over_1_Å_at_the_start": {"Ta": 1}, "rise_in_the_cell's_pressure_on_insertion_GPa": 1.5, "estimated_change_at_a_relaxed_volume_eV": {"solution_energy": -0.01, "barrier": -0.02}, "at_the_top": {"neighbours": {"N": {"count": 1, "shortest_Å": 2.19, "mean_Å": 2.19}, "Ta": {"count": 5, "shortest_Å": 2.53, "mean_Å": 2.7}}, "charge_e": -0.65, "volume_Å³": 20.6, "moment_μB": 0.0}, "moving_most_across_the_top": "the guest", "at_the_end": {"neighbours": {"N": {"count": 2, "shortest_Å": 2.27, "mean_Å": 2.3}, "Ta": {"count": 8, "shortest_Å": 2.6, "mean_Å": 2.94}}, "charge_e": -0.64, "volume_Å³": 19.8, "moment_μB": 0.0}, "jump_Å": 2.82, "neighbours_left_behind": 3, "other_atoms_that_moved_over_1_Å": ["N 1.7", "Ta 1.0"], "band": [[0.0, 0.0], [0.1, 0.01], [0.2, 0.53], [0.2, 1.16], [0.2, 1.44], [0.9, 2.06], [1.9, 2.35], [2.5, 2.01], [2.8, 1.74]], "band's_warnings": ["neb_end_point"], "other_bands'_tops_eV": ["3.47 (unfinished)", "3.78 (unfinished)", "3.94 (unfinished)"], "moved_with_spin": false, "rise_in_the_cell's_pressure_from_start_to_top_GPa": 0.38}}, {"cell": 2, "solution_energy_eV": {"r²SCAN": 0.83, "PBEsol": 0.53, "RPBE": 0.89}, "barrier_eV": {"r²SCAN": 3.26, "PBEsol": 2.71, "RPBE": 2.87}, "top_over_the_element_eV": {"r²SCAN": 4.1, "PBEsol": 3.24, "RPBE": 3.76}, "end_over_start_eV": {"r²SCAN": 2.43, "PBEsol": 1.91, "RPBE": 2.12}, "log10_of_the_hop's_rate_per_s": {"100 °C": {"r²SCAN": -31.2, "PBEsol": -23.7, "RPBE": -25.8, "spread": 7.5}, "400 °C": {"r²SCAN": -11.3, "PBEsol": -7.1, "RPBE": -8.3, "spread": 4.2}}, "in_r²SCAN": {"start's_distance_from_the_void_Å": 0.9, "at_the_start": {"neighbours": {"N": {"count": 2, "shortest_Å": 2.28, "mean_Å": 2.38}, "Ta": {"count": 8, "shortest_Å": 2.66, "mean_Å": 3.04}}, "charge_e": -0.59, "volume_Å³": 21.8, "moment_μB": 0.0, "atoms_near": "N -2.05 -0.59 -0.80; N 1.38 -1.53 1.39; Ta 2.17 0.52 1.45; Ta 0.75 2.35 -1.08; Ta -2.15 1.53 -0.82; N 1.10 -2.10 -1.62; N -1.10 -2.75 0.19; Ta -1.03 -2.12 -1.82; N -0.84 2.94 0.32; N 2.43 2.02 0.08; N 0.75 0.69 3.01; Ta -2.63 -1.63 1.08; Ta 2.67 -1.91 -0.23; Ta 0.15 -1.24 3.05; Ta 1.51 -0.44 -2.96; N -0.56 -0.70 -3.31; N -0.98 2.21 -2.46; N 3.08 -0.33 -1.68; N -1.89 -0.89 2.91; N -3.17 1.37 0.98"}, "host_atoms_displaced_over_1_Å_at_the_start": {"N": 1, "Ta": 3}, "rise_in_the_cell's_pressure_on_insertion_GPa": 2.65, "estimated_change_at_a_relaxed_volume_eV": {"solution_energy": -0.12, "barrier": -0.12}, "at_the_top": {"neighbours": {"N": {"count": 1, "shortest_Å": 2.18, "mean_Å": 2.18}, "Ta": {"count": 6, "shortest_Å": 2.48, "mean_Å": 2.92}}, "charge_e": -0.79, "volume_Å³": 25.2, "moment_μB": 0.0, "atoms_near": "N -0.13 0.42 2.14; Ta -1.44 -1.76 -0.99; Ta 2.17 -0.43 -1.40; Ta 1.62 1.46 1.59; N -2.19 -1.30 1.05; N 2.12 1.43 -1.14; N 0.62 2.84 0.52; Ta -2.14 0.36 2.26; Ta 0.64 2.69 -1.74; N -1.12 -1.17 -2.86; N -1.35 2.74 -1.31; Ta -1.86 0.96 -2.59; N -3.17 -0.28 -1.39; N 3.34 -1.26 -0.04"}, "moving_most_across_the_top": "the guest", "at_the_end": {"neighbours": {"N": {"count": 1, "shortest_Å": 2.38, "mean_Å": 2.38}, "Ta": {"count": 7, "shortest_Å": 2.6, "mean_Å": 2.82}}, "charge_e": -0.78, "volume_Å³": 20.4, "moment_μB": 0.0}, "jump_Å": 3.93, "neighbours_left_behind": 8, "other_atoms_that_moved_over_1_Å": ["N 1.6", "N 1.6", "N 1.4", "N 1.3"], "band": [[0.0, 0.0], [0.0, 0.45], [0.1, 0.71], [0.3, 1.5], [1.6, 1.3], [3.1, 3.22], [3.9, 2.45]], "other_bands'_tops_eV": ["4.33", "6.34 (unfinished)", "5.99 (unfinished)"], "proposed_paths_that_gave_no_band": 1, "moved_with_spin": false, "rise_in_the_cell's_pressure_from_start_to_top_GPa": 1.06}}, {"cell": 3, "solution_energy_eV": {"r²SCAN": 0.46, "PBEsol": 0.4, "RPBE": 0.51}, "barrier_eV": {"r²SCAN": 2.6, "PBEsol": 2.54}, "top_over_the_element_eV": {"r²SCAN": 3.06, "PBEsol": 2.93, "RPBE": 2.97}, "end_over_start_eV": {"r²SCAN": 2.1, "PBEsol": 2.12, "RPBE": 2.05}, "log10_of_the_hop's_rate_per_s": {"100 °C": {"r²SCAN": -22.2, "PBEsol": -21.4, "RPBE": -20.4, "spread": 1.8}, "400 °C": {"r²SCAN": -6.3, "PBEsol": -5.8, "RPBE": -5.3, "spread": 1.0}}, "in_r²SCAN": {"start's_distance_from_the_void_Å": 1.5, "at_the_start": {"neighbours": {"Ta": {"count": 7, "shortest_Å": 2.71, "mean_Å": 2.87}}, "charge_e": -0.99, "volume_Å³": 23.0, "moment_μB": 0.0}, "host_atoms_displaced_over_1_Å_at_the_start": {"N": 2, "Ta": 1}, "rise_in_the_cell's_pressure_on_insertion_GPa": 3.38, "estimated_change_at_a_relaxed_volume_eV": {"solution_energy": -0.21, "barrier": -0.21}, "at_the_top": {"neighbours": {"N": {"count": 2, "shortest_Å": 2.28, "mean_Å": 2.35}, "Ta": {"count": 6, "shortest_Å": 2.72, "mean_Å": 2.96}}, "charge_e": -0.47, "volume_Å³": 22.5, "moment_μB": 0.0}, "moving_most_across_the_top": "the guest", "at_the_end": {"neighbours": {"N": {"count": 1, "shortest_Å": 2.43, "mean_Å": 2.43}, "Ta": {"count": 7, "shortest_Å": 2.64, "mean_Å": 2.98}}, "charge_e": -0.81, "volume_Å³": 24.1, "moment_μB": 0.0, "cell's_moment_μB": 0.6}, "jump_Å": 2.83, "neighbours_left_behind": 5, "other_atoms_that_moved_over_1_Å": ["N 2.1"], "band": [[0.0, 0.0], [0.0, 0.09], [0.1, 0.48], [0.0, 0.91], [0.5, 1.3], [1.1, 1.79], [1.7, 2.46], [2.3, 2.54], [2.7, 2.32], [2.8, 2.14]], "other_bands'_tops_eV": ["3.22", "3.30", "2.98 (to no well)"], "proposed_paths_that_gave_no_band": 1, "moved_with_spin": false, "rise_in_the_cell's_pressure_from_start_to_top_GPa": 1.43}}, {"cell": 3, "solution_energy_eV": {"r²SCAN": 1.85, "PBEsol": 1.7, "RPBE": 1.99}, "end_over_start_eV": {"PBEsol": 1.71, "RPBE": 1.99}, "log10_of_the_hop's_rate_per_s": {"100 °C": {"r²SCAN": -20.7, "PBEsol": -14.3, "RPBE": -15.9, "spread": 6.4}, "400 °C": {"r²SCAN": -5.5, "PBEsol": -1.9, "RPBE": -2.8, "spread": 3.6}}, "host_settled_in_another_run_by_eV": {"r²SCAN": 0.21}, "in_r²SCAN": {"start's_distance_from_the_void_Å": 0.9, "at_the_start": {"neighbours": {"N": {"count": 1, "shortest_Å": 2.33, "mean_Å": 2.33}, "Ta": {"count": 7, "shortest_Å": 2.65, "mean_Å": 2.99}}, "charge_e": -0.38, "volume_Å³": 20.0, "moment_μB": 0.0, "atoms_near": "N -0.83 -1.87 -1.11; N 1.99 -1.17 1.07; Ta 1.10 -0.09 2.41; N -0.75 -0.80 2.43; N -1.96 0.52 -1.75; Ta 1.03 2.52 0.39; Ta -2.30 1.52 0.05; N -0.75 2.70 -0.63; N 1.86 -1.15 -2.00; Ta -0.50 -0.67 -2.84; N 0.38 1.24 -2.77; Ta 1.61 -2.72 -0.48; N 1.04 2.00 2.30; Ta 3.22 -0.43 -0.43; Ta -2.77 -1.34 -1.30; N 2.95 1.71 0.29; N -2.04 1.97 1.92"}, "host_atoms_displaced_over_1_Å_at_the_start": {"Ta": 1}, "rise_in_the_cell's_pressure_on_insertion_GPa": 1.89, "estimated_change_at_a_relaxed_volume_eV": {"solution_energy": -0.11, "barrier": -0.11}, "at_the_top": {"neighbours": {"N": {"count": 2, "shortest_Å": 1.98, "mean_Å": 2.1}, "Ta": {"count": 6, "shortest_Å": 2.49, "mean_Å": 2.99}}, "charge_e": -0.04, "volume_Å³": 20.7, "moment_μB": 0.0}, "moving_most_across_the_top": "the guest", "at_the_end": {"neighbours": {"N": {"count": 2, "shortest_Å": 1.95, "mean_Å": 1.99}, "Ta": {"count": 5, "shortest_Å": 2.55, "mean_Å": 2.86}}, "charge_e": 0.13, "volume_Å³": 19.3, "moment_μB": 0.0}, "jump_Å": 2.41, "neighbours_left_behind": 6, "other_atoms_that_moved_over_1_Å": [], "band": [[0.0, 0.0], [0.2, 0.03], [0.9, 0.55], [1.3, 0.56], [1.6, 1.38], [1.8, 1.98], [2.1, 2.52], [2.4, 2.35]], "band's_warnings": ["neb_end_point"], "other_bands'_tops_eV": ["2.52", "1.33 (to no well)", "1.34 (to no well)", "1.35 (to no well)", "2.69 (unfinished)", "4.03 (unfinished)"], "proposed_paths_that_gave_no_band": 1, "moved_with_spin": false, "rise_in_the_cell's_pressure_from_start_to_top_GPa": 0.96}}], "run_times": ["a search for paths on the learned potential PET-MAD-S 1.6 (118 atoms): 7,089 s on 16 vCPUs (AMD EPYC).", "r²SCAN relaxations and elastic bands in our DFT code, for a guest in a void, 17 runs (118 atoms): 19 to 150 s each on one H200.", "searches for saddles and their ends with a learned potential, and not DFT, 8 runs (118 atoms): 23 to 134 s each on one shared H100.", "a search for paths on the learned potential PET-MAD-S 1.6, 3 runs (118 atoms): 1,687 to 2,842 s each on 4 vCPUs (AMD EPYC).", "searches for lower electronic states, and single points in r²SCAN, PBEsol and RPBE, in our DFT code, 8 runs (117 to 118 atoms): 38 to 149 s each on one H200.", "r²SCAN relaxations and elastic bands in our DFT code, for a guest in a void (118 atoms): 37 s on one H100.", "searches for lower electronic states, and single points in r²SCAN, PBEsol and RPBE, in our DFT code, 3 runs (117 to 118 atoms): 46 to 125 s each on one H100.", "r²SCAN relaxation of an element's crystal in our DFT code (1 atoms): 7 s on 8 vCPUs (AMD EPYC).", "PBEsol relaxation of an element's crystal in our DFT code (1 atoms): 7 s on 8 vCPUs (AMD EPYC).", "RPBE relaxation of an element's crystal in our DFT code (1 atoms): 7 s on 8 vCPUs (AMD EPYC)."]}